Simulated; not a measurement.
{"property": "binding of a point defect to a dislocation", "host": "Ge", "host_structure": "diamond-cubic", "dislocation": "Lomer edge dislocation", "burgers_vector": "1/2⟨110⟩, 4.02 Å long", "line": "⟨110⟩", "glide_plane": "{001}", "form": "5/7 ring (rings as seen along the line)", "defect": "As in place of Ge", "series": ["Substitutes for Ge, and its vacancy, at the Lomer edge dislocation in Ge, by defect", "As in place of Ge at the dislocations of Ge, by dislocation", "Substitutional As at the Lomer edge dislocation in diamond-cubic elements, by host"], "definition": "The defect's energy in the perfect crystal less that at its best place found at the core, each over the same cell without it, so that a positive value means attraction. The defect is defined by the atoms added and removed, and may take any shape. The main value has the Fermi level 12% of the way up each method's own gap, which is about as near to the middle as the clean cores stay neutral in HSE06, and on each side the charge that HSE06 makes stable there, among those found. The cores' own bands keep their filling.", "cell": "A periodic cell of 560 atoms, 16.1 Å long along the line, has two straight dislocations of opposite sign. Each lies 20 Å from the nearest other, and the cell was strained to cancel its mean stress, except along the line. One dislocation takes the defect.", "method": "Plane-wave PAW DFT in our DFT code, at 0 K, with no vibrations or spin–orbit coupling. Every run has a cutoff of 330 eV (the middle of its fade, and below the program's default for many elements), with our DFT code's larger frozen core for Ge, and Gaussian smearing of 0.01 eV. r²SCAN relaxed the structures, at its own lattice. The values in HSE06 and a dielectric-dependent r²SCAN hybrid (5.6% exact exchange, which is 1/ε∞ in r²SCAN) are single points on those. Each supercell's energy follows our DFT code's search for lower electronic states, magnetic ones included. The reference is a perfect supercell of 576 atoms with the same length along the line. Forces are under 0.02 eV/Å, at the k-point (¼, ¼, ¼). Charged cells have Kumagai and Oba's correction, with r²SCAN's static permittivity (a mean of 17.7), and the two cells are aligned by the potential at the atoms farthest from the cores. A charge counts only where our own test finds its carriers bound to the defect, and not spread through the cell or along a core. A carrier that only a hybrid's own relaxation would trap is missed.", "search": "At the core the learned potential PET-MAD made 60 relaxations, from unlike sites and from random leaps. At each charge of the main search another learned potential relaxed 40 starts. DFT relaxed 15 structures: the lowest of those and some sites picked for their strain or bonding, and at other charges its own lowest and some with a bond opened. The perfect crystal was searched likewise, with 3 in DFT.", "known_errors": "This kind of calculation missed its small check against measurements. In Si, r²SCAN binds neutral O 44% and neutral B 90% more strongly than measured, and neutral Au 53% more weakly, though measurements average over sites. A weaker check of sites, mostly against images of nitride alloys, passed with 9 of 10: in eight cases in GaN, AlN and diamond (four from one experiment) r²SCAN puts the solute on the observed side of the core, as its size alone would, and in GaN it picks the dislocation that gathers more Al, but not the one that gathers more Mg. Binding energies in other hosts, and the charge levels, are unchecked. In 15 repeats, a cell with 1.8 times the atoms changed r²SCAN's binding by 0.025 eV (3%) on average, and by up to 0.08 eV (20%) for a charged dopant in GaAs. In 5, a longer line changed it by 0.016 eV (1%) on average. In 29 random cases, two searches from different seeds, one twice as wide and neither with exchanges of atoms, gave main values within 0.05 eV in 25. For a vacancy and an interstitial in SiC they differed by 0.6 and 0.7 eV (19 and 66%). In 6 cases the energy at some charge differed by over 0.1 eV, so the other charges and the levels are less sure. On 67 bindings in 14 semiconductors, r²SCAN in VASP differed by 0.024 eV (2%) on average, and at most by 0.18 eV (43%), for Cu in InP. That leaves out five in which VASP ended in another spin state, and those in which it gave no value. In 58 tests of r²SCAN, PBEsol and RPBE on small cells, these settings gave forces within 0.5% of those at 600 eV with the default cores.", "doubts": ["Some of these results are doubtful; see the notes after them."], "charge": {"at_the_core": 1, "in_the_perfect_crystal": 1}, "binding_energy_eV": {"r²SCAN": 0.44, "HSE06": 0.47, "dielectric-dependent r²SCAN hybrid": 0.45}, "agreement": "All find attraction. They span 0.03 eV, or 7% of their mean size.", "by_charge": {"+1": {"r²SCAN at the core": "4 Ge at 2.40–2.44 Å, 0.0 μB", "r²SCAN in the perfect crystal": "4 Ge at 2.50–2.51 Å, 0.0 μB", "binding_eV": {"r²SCAN": 0.44, "HSE06": 0.47}}, "0": {"r²SCAN at the core": "4 Ge at 2.55–2.82 Å, 1.0 μB, but not stable while the clean core is neutral, so the core itself may hold these carriers", "r²SCAN in the perfect crystal": "leaves electrons in a band"}, "−1": {"r²SCAN at the core": "4 Ge at 2.55–2.82 Å, 0.0 μB, but not stable while the clean core is neutral, so the core itself may hold these carriers", "r²SCAN in the perfect crystal": "leaves electrons in a band"}, "−3": {"r²SCAN at the core": "leaves electrons in a band", "r²SCAN in the perfect crystal": "not calculated"}}, "charge_levels": {"about": "Transitions between the charges that count, in eV above the perfect crystal's valence edge, so with no shallow, hydrogen-like ones. HSE06 has only the charges that r²SCAN makes stable in or near its gap, at the core or in the crystal. The core's are given only within the window in which the clean core stays neutral, as judged by the clean array's bands and by opening a bond to trap two carriers.", "HSE06": {"crystal's_gap": 0.77, "in_the_perfect_crystal": "none found", "window": [0.05, 0.14], "at_the_core": "none found", "binding_eV_with_the_Fermi_level_at_the_window's_ends": [0.47, 0.47]}}, "by_place": {"about": "r²SCAN's binding at each unlike place that it relaxed, with the charge +1 there and in the perfect crystal. ", "columns": ["x from the core's middle (Å)", "y", "the clean site's volume (% over the crystal's)", "nearest atoms", "binding (eV)"], "rows": [[0.0, 4.5, -10.7, "4 Ge at 2.40–2.44 Å", 0.44], [1.8, 2.9, -6.7, "4 Ge at 2.40–2.49 Å", 0.36], [-9.0, 1.1, 2.0, "4 Ge at 2.44–2.69 Å", 0.04], [10.1, -7.6, 0.1, "4 Ge at 2.47–2.53 Å", 0.0, "between the dislocations"], [0.0, -2.9, 22.3, "4 Ge at 2.55–2.80 Å", -0.15]]}, "structures_in_r²SCAN": {"about": "Of the main states. Atoms are given in Å from the guest, with z along the line, and at the core y normal to {001}. The crystal's nearest neighbours are 2.46 Å apart. A Löwdin charge depends on its basis, and suits only a comparison of the two places.", "clean_core": {"period_ang": 4.02, "in_8.03_ang_of_line": {"rings_of_3_4_5_or_7_atoms": {"5": 4, "7": 4}, "atoms_without_their_four_usual_neighbours": {}}, "shortest_and_longest_bonds_ang": {"Ge–Ge": [2.37, 2.69]}, "least_and_greatest_bond_angle_deg": [97, 129]}, "at_the_core": {"ang_from_the_core's_middle": 4.5, "side": "the extra half-plane's (compressed)", "clean_site's_Voronoi_volume_percent_over_the_crystal's": -10.7, "clean_site's_neighbours": {"Ge": 4}, "electron's_potential_energy_at_the_clean_site_over_the_far_atoms'_eV": 0.43, "nearest_atoms": "4 Ge at 2.40–2.44 Å", "ang_off_its_site": 0.01, "host_atoms_that_moved_over_0.3_bonds": 0, "Lowdin_charge_e": 0.11, "moment_added_to_the_cell_muB": 0.0, "charge_correction_eV": 0.04, "atoms": ["As 0.00 0.00 0.00", "Ge -1.79 -1.60 0.00", "Ge 1.79 -1.60 0.00", "Ge 0.00 1.32 2.04", "Ge 0.00 1.33 -2.04", "Ge -1.24 -2.87 -2.02", "Ge 1.24 -2.87 -2.02", "Ge -1.24 -2.87 2.02", "Ge 1.24 -2.87 2.02", "Ge 3.78 -0.26 0.00", "Ge -3.78 -0.26 0.00", "Ge -2.02 2.60 -1.99", "Ge 2.02 2.60 2.00", "Ge 2.02 2.60 -2.00", "Ge -2.02 2.59 2.00", "Ge 0.00 -0.03 -4.02", "Ge 0.00 -0.03 4.03", "Ge -2.01 3.94 0.00", "Ge 2.02 3.94 0.00"]}, "in_the_perfect_crystal": {"nearest_atoms": "4 Ge at 2.50–2.51 Å", "ang_off_its_site": 0.0, "host_atoms_that_moved_over_0.3_bonds": 0, "Lowdin_charge_e": 0.08, "moment_added_to_the_cell_muB": 0.0, "charge_correction_eV": 0.04, "atoms": ["As 0.00 0.00 0.00", "Ge 0.00 2.50 0.00", "Ge -2.36 -0.84 0.00", "Ge 1.18 -0.84 -2.05", "Ge 1.18 -0.84 2.05", "Ge 1.15 -3.30 -2.00", "Ge 3.50 0.01 -2.00", "Ge 2.34 3.28 0.00", "Ge -2.31 -3.30 0.00", "Ge 3.50 0.01 2.00", "Ge 1.15 -3.30 2.00", "Ge -3.48 0.01 2.03", "Ge -1.17 3.28 2.03", "Ge -3.48 0.01 -2.03", "Ge -1.17 3.28 -2.03", "Ge -0.02 0.01 -4.03", "Ge -0.02 0.01 4.03"]}}, "notes_on_the_results": {"doubts": ["In r²SCAN the clean cell would itself take up charge at that Fermi level, so the neutral line isn't the true reference there.", "Our DFT code warned of gap_may_close in HSE06 and the dielectric-dependent r²SCAN hybrid.", "So whatever happens over about 5 Å from a core may owe more to the cell than to a lone dislocation."]}, "run_times": ["r²SCAN relaxation of the host alone in the dipole's cell, with a search for lower electronic states, in our DFT code (560 atoms): 370 s on 32 vCPUs (AMD EPYC).", "a search of a defect's sites and shapes, with the learned potential PET-MAD, 2 runs (560 to 576 atoms): 158 to 208 s each on 16 vCPUs (AMD EPYC, Intel Xeon).", "r²SCAN relaxation of the defect in the dipole's cell, with a search for lower electronic states, in our DFT code, 15 runs (560 atoms): 29 to 85 s each on one H100.", "relaxations with a learned potential, and not DFT, 7 runs (560 to 576 atoms): 3 to 11 s each on one shared H100.", "HSE06 single point of the defect in the dipole's cell, with a search for lower electronic states, in our DFT code, 2 runs (560 atoms): 54 to 56 s each on one H100.", "HSE06 single point of the host alone in the dipole's cell, with a search for lower electronic states, in our DFT code (560 atoms): 45 s on one H200.", "r²SCAN relaxation of carriers that the clean core traps, in the dipole's cell, with a search for lower electronic states, in our DFT code, 2 runs (560 atoms): 383 to 656 s each on 32 vCPUs (AMD EPYC).", "dielectric-dependent r²SCAN hybrid single point of the defect in the dipole's cell, with a search for lower electronic states, in our DFT code (560 atoms): 67 s on one H100.", "dielectric-dependent r²SCAN hybrid single point of the host alone in the dipole's cell, with a search for lower electronic states, in our DFT code (560 atoms): 55 s on one H200.", "r²SCAN relaxation of the host alone in the perfect supercell, with a search for lower electronic states, in our DFT code (576 atoms): 359 s on 32 vCPUs (AMD EPYC).", "r²SCAN relaxation of the defect in the perfect supercell, with a search for lower electronic states, in our DFT code, 3 runs (576 atoms): 615 to 1,296 s each on 32 vCPUs (AMD EPYC).", "HSE06 single point of the defect in the perfect supercell, with a search for lower electronic states, in our DFT code (576 atoms): 54 s on one H200.", "HSE06 single point of the host alone in the perfect supercell, with a search for lower electronic states, in our DFT code (576 atoms): 46 s on one H200.", "dielectric-dependent r²SCAN hybrid single point of the defect in the perfect supercell, with a search for lower electronic states, in our DFT code (576 atoms): 64 s on one H200.", "dielectric-dependent r²SCAN hybrid single point of the host alone in the perfect supercell, with a search for lower electronic states, in our DFT code (576 atoms): 62 s on one H200."]}